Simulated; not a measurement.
{"formula": "CsAmCl6", "space_group": "R-3m", "property": "band gap", "method": {"name": "HSE06, without phonons or spin–orbit coupling", "program": "our DFT code", "known_error": "We have no test on such magnets, and in our tests on four magnetic dioxides of actinides HSE06 missed the measured gap by 0.3 eV on average."}, "notes": ["Whether the gap is direct is judged in the zone of the magnetic cell, which is twice as large as the crystal's primitive cell and folds its bands.", "With americium this gap may depend on the code: in our one test, of its diiodide, VASP's was 0.4 eV narrower than our DFT code's.", "Spin–orbit coupling, which is left out, splits a partly filled f shell, and may change this gap markedly.", "The remaining notes are on the crystal's structure and ground state.", "Rough estimates, from structures that learned potentials relaxed, put some other structures of this formula higher, and DFT didn't calculate them.", "Nearly all the compounds of Am from which the hull is built are copies of like elements' compounds, so a missing competing phase is likelier than usual.", "A partly filled 5f shell has several states in r²SCAN, and a calculation can end in one that is up to 0.1 eV per atom above the lowest, with another gap and another ranking of the magnetic orders. In our tests against measurement, r²SCAN bound trivalent americium too weakly, by about 0.8 eV for each Am atom, and tetravalent by 0.4. So it can make americium divalent where it really isn't.", "r²SCAN puts the filled 5f levels of americium too high and the empty ones too low, so the real gap may be much wider than r²SCAN's, as it was by 1.5 to 2 eV in our tests of three dioxides.", "r²SCAN+rVV10 can choose the wrong magnetic order, or give one to a crystal that really has none."], "caution": "The crystal's structure or ground state is in some doubt; see the notes after the results.", "values": {"band_gap_eV": 1.34, "gap_type": "indirect", "least_direct_gap_eV": 1.5, "band_gap_with_spin_orbit_eV": null}, "structure": {"cell": {"a": 9.807, "c": 9.006}, "sites": [["Cs", "3a", 0, 0, 0], ["Am", "3b", 0, 0, 0.5], ["Cl", "18h", 0.1199, 0.8801, 0.6642]], "relaxed_in": "r²SCAN+rVV10", "starting_structure": "a guess, made by putting other elements into another crystal's structure, with its cell estimated from like compounds, by learned potentials and a fit to DFT's volumes"}, "ground_state": {"method": "r²SCAN+rVV10", "program": "our DFT code", "energy_above_hull_meV_per_atom": 88, "band_gap_eV": 0.66, "band_gap_with_spin_orbit_eV": 0.68, "magnetic_order": "antiferromagnetic"}, "notes_on_the_results": {"notes": ["HSE06 with spin–orbit coupling isn't set up here for magnets. The change that the coupling makes in r²SCAN+rVV10 would leave a gap of 1.36 eV, but what it does to this partly filled shell there needn't hold in HSE06.", "The remaining notes are on the crystal's structure and ground state.", "The ground state's moments on americium are the spins alone, without the orbital moments that spin–orbit coupling brings. The real moments on americium, and their order, may be quite different, or they may vanish."]}, "run_times": {"this_property": ["Our DFT code, HSE06 single point with band energies (16 atoms, 20 k-points, bands at 8 k-points, spin-polarised): 14 min on 16 vCPUs (Intel Xeon).", "Our DFT code, HSE06 single point with band energies (16 atoms, 20 k-points, bands at 8 k-points, spin-polarised): 7.2 min on 32 vCPUs (Intel Xeon).", "Our DFT code, PBEsol+U single point, 6 runs (16 atoms, 6 k-points, spin-polarised): 25 to 89 s each on 4 vCPUs (Intel Xeon), summing to 4.9 min.", "Our DFT code, PBEsol+U search for the lowest filling of the orbitals (16 atoms, 6 k-points, spin-polarised, light settings): 2.1 min on 4 vCPUs (Intel Xeon).", "Together these used 8.1 vCPU-hours."]}}